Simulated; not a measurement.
{"formula": "Pt3Sn4", "space_group": "C2/m", "property": "Mössbauer parameters", "of": {"nucleus": "119Sn"}, "method": {"name": "r²SCAN", "program": "our DFT code", "known_error": "In our tests its isomer shifts missed 27 measured ones by 0.12 mm/s on average, and its splittings were typically a quarter off, and too large for tin(II)."}, "notes": ["The parameters are for atoms at rest. Velocities are for the γ ray of 23.87 keV. The splitting has the sign of eQVzz, for the excited level's tabulated quadrupole moment Q of −132 mb (Stone, IAEA, INDC(NDS)-0833, 2021). A site's number counts its element's sites in the structure's order.", "The isomer shift is against CaSnO₃ or SnO₂, from the density at the nucleus by a straight line that is fitted to the measured shifts of 27 sites. How well it ranks similar crystals hasn't been tested.", "Spin–orbit coupling is left out, which can move the gradients at and beside Pt and Sn. In our tests it moved some heavy elements' by next to nothing, and Bi's in Bi₂Se₃ by over half."], "caution": "The crystal's structure or ground state is in some doubt; see the notes after the results.", "structure": {"cell": {"a": 12.731, "b": 4.206, "c": 5.666, "beta": 105.18}, "sites": [["Pt", "2a", 0, 0, 0], ["Pt", "4i", 0.2293, 0, 0.3191], ["Sn", "4i", 0.1716, 0, 0.82], ["Sn", "4i", 0.4297, 0, 0.6759]], "relaxed_in": "r²SCAN", "starting_structure": "a calculated one from the Alexandria database"}, "values": {"sites": {"Sn1": {"isomer_shift_mm_per_s": 1.88, "quadrupole_splitting_mm_per_s": -1.26, "Vzz_1e21_V_per_m2": 13.9, "asymmetry": 0.78, "Vzz_axis": "at 82° to its shortest bond (to Pt)"}, "Sn2": {"isomer_shift_mm_per_s": 2.03, "quadrupole_splitting_mm_per_s": 0.22, "Vzz_1e21_V_per_m2": -2.45, "asymmetry": 0.77, "Vzz_axis": "along b"}}, "mean_isomer_shift_mm_per_s": 1.96}, "ground_state": {"method": "r²SCAN", "program": "our DFT code", "energy_above_hull_meV_per_atom": 69, "magnetic_order": "none"}, "repeats": [{"of": "a Mössbauer calculation", "report": ["Mössbauer parameters of ¹¹⁹Sn, by VASP in r²SCAN, for the crystal at rest and without moments. Every atom is held where it was in our DFT code's calculation of the quadrupole splitting.", "Sn1: quadrupole splitting −1.21 mm/s, from Vzz = +13.3 at 82° to its shortest bond (to Pt) and η = 0.79.", "Sn2: quadrupole splitting +0.21 mm/s, from Vzz = −2.26 along b and η = 0.78.", "Vzz is in 10²¹ V/m², and the splitting is for Q = −132 mb.", "Spin–orbit coupling is left out, which can move the gradients at and beside Pt and Sn.", "By ABINIT in r²SCAN, with every atom held where it was in our DFT code's calculation, the isomer shift of ¹¹⁹Sn is +1.88 mm/s at Sn1 and +2.03 mm/s at Sn2, with a mean of +1.95. ABINIT freezes the core electrons, so it has a straight-line calibration of its own, which misses 27 measured sites by 0.12 mm/s on average.", "ABINIT's shift is for our DFT code's structure, and comes from a line of its own, fitted to nearly the same measured crystals. The number of sites follows from the structure, which the repeat holds, so it isn't checked."]}], "notes_on_the_results": {"notes": ["By Löwdin's projections, Sn1's valence shell holds 1.47 s and 2.56 p electrons, of which the p orbital along the axis of Vzz holds 0.76 electrons, and the two across it 0.90 each on average; Sn2's valence shell holds 1.52 s and 2.56 p electrons, of which the p orbital along the axis of Vzz holds 0.90 electrons, and the two across it 0.83 each on average. These counts move charge from anions to cations, so they compare only between sites with like neighbours, and to about 0.03 electron. In our tests an imbalance of under 0.2 electron followed the gradient poorly. In a few test crystals an s electron was worth about +3.6 mm/s of shift, and a p electron −0.4.", "The remaining notes are on the crystal's structure and ground state.", "Another structure of this formula, one from Alexandria in space group R-3m, lies 54 meV per atom below the crystal."]}, "run_times": {"this_property": ["Our DFT code, r²SCAN single point with electric field gradients, 2 runs (7 atoms): 12 s (1,375 k-points) and 26 s (3,087 k-points) on 16 vCPUs (AMD EPYC).", "Our DFT code, r²SCAN single point (7 atoms, 675 k-points): 10 s on 16 vCPUs (AMD EPYC).", "Together these used 13 vCPU-minutes."]}}